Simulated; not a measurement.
{"formula": "TaNb2S6", "space_group": "C2/m", "property": "optical response and colour of a metal", "method": {"name": "r²SCAN+rVV10", "program": "dft", "known_error": "In our tests on 21 metals, its reflectance near 633 nm missed the measured one by 4 percentage points in the median, but by 19 to 28 in copper, TiN and AuAl₂, and in an earlier test by 38 in VN."}, "notes": ["The spectrum is that of independent particles, without local fields or spin–orbit coupling. The free electrons' damping isn't calculated, but taken as 0.1 eV. The transitions between bands are smeared by 0.1 eV, and their lifetimes, which would smooth peaks and dips, are left out.", "A reflectance is a flat surface's at normal incidence, and the colour is that of its mirror reflection in daylight. They and ε are means over polarisations. The film is free-standing and has that mean ε, and the sunlight is AM1.5G. The sphere is far smaller than the wavelength, and a value for a range is a mean over photon energy. The dip is the lowest clear local minimum from 390 to 750 nm, and its place is only rough.", "Local fields would change ε most for light polarised perpendicular to its layers.", "The lowest plasmon is taken as the first energy at which ε₁ rises through zero with an ε₂ under 2, or under 5 if that zero is sharp. The strongest peak of energy loss can lie far higher. Over 8 eV ε₁ often grazes zero, so the plasmon can be many eV wide, and another zero could have counted. Its energy hasn't been tested against measurement."], "values": {"unscreened_plasma_energy_of_free_electrons_eV": 2.8, "least_unscreened_plasma_energy_over_polarisations_eV": 0.96, "polarisation_of_plasmon_and_onset": "in the direction in which the crystal conducts best", "lowest_plasmon_eV": 21.32, "interband_onset_eV": null, "reflectance_percent": {"450 nm": 24, "550 nm": 33, "633 nm": 43, "650 nm": 44}, "permittivity_at_633_nm": {"ε1": -0.63, "ε2": 6.8}, "dip_in_reflectance": {"wavelength_nm": 390, "reflectance_percent": 22}, "interband_ε2": {"0.5 eV": 9.7, "0.75 eV": 7.0, "1 eV": 25, "1.25 eV": 14, "1.5 eV": 14, "2 eV": 6.4, "3 eV": 4.0, "5 eV": 8.8}, "plasmonic_quality_−ε1/ε2_at_633_nm": 0.09, "colour_CIELAB": {"L*": 64, "a*": 10, "b*": 15, "C*": 18}, "sunlight_absorbed_by_an_opaque_piece_percent": 58, "daylight_through_a_10_nm_film_percent": 63, "width_of_hyperbolic_range_eV": 0.36, "absorption_of_a_small_sphere_in_water_um2_per_um3": {"400 to 700 nm": 20, "700 to 1350 nm": 6.2}, "mean_interband_ε2_from_800_to_2500_nm": 14}, "structure": {"cell": {"a": 15.695, "b": 3.376, "c": 7.18, "beta": 108.56}, "sites": [["Ta", "2a", 0, 0, 0], ["Nb", "4i", 0.3258, 0, 0.6513], ["S", "4i", 0.1643, 0, 0.0849], ["S", "4i", 0.1635, 0, 0.5896], ["S", "4i", 0.4979, 0, 0.7508]], "relaxed_in": "r²SCAN+rVV10", "starting_structure": "a calculated one from the Alexandria database"}, "ground_state": {"method": "r²SCAN+rVV10", "program": "dft", "energy_above_hull_meV_per_atom": 31, "magnetic_order": "none"}, "notes_on_the_results": {"notes": ["The free electrons' plasma energy is 2.80 eV (3.9 along b, 2.7 at 50° from a and 1.0 at 32° from c). The plasmon is given for light polarised in the direction in which the crystal conducts best. That polarisation's ε₁ first rises through zero at 2.44 eV, but with an ε₂ of 4.0 that is too damped to count as a plasmon. With such a loss a zero counts only if its width is under a fifth of its energy, and this one's width is 0.71 eV. The lowest zero that is sharp, or has little loss, is the plasmon at 21.32 eV.", "Up to 8 eV, the mean ε₂ of the transitions between bands has local peaks of 25 at 1.0 eV and 11 at 5.6 eV. For light polarised in the direction in which the crystal conducts best, the ε₂ of the transitions between bands is already over 1 at 0.3 eV, the lowest energy that is looked at, so no onset is given. A clear window, in which it stays under 1 just above the plasmon, is looked for only where the plasmon lies under 5 eV.", "At 633 nm, by axis, ε is −5.6 + 8.2i at 51° from a, −2.7 + 8.1i along b and 6.4 + 4.2i at 33° from c. Depending on the polarisation, the reflectance runs from 24 to 58%, a contrast of 34 points.", "Between 0.5 and 5 eV, a small sphere of it in water absorbs with its most prominent peak at 2.21 eV, where its cross-section for each volume is 30 μm² per μm³ and ε is −1.5 + 4.0i for the polarisation that absorbs most. The sphere's plasmon needs ε₁ near −3.5 and a small ε₂.", "From 0.43 eV to 0.79 eV the crystal is hyperbolic: ε₁ is negative for one polarisation and positive for another, and in both larger in size than ε₂. The loss matters least at 0.52 eV, where ε is −72 + 24i along b and 5.1 + 1.3i at 33° from c. Its lower end is set by the positive ε₁, and just beyond it ε is 2.5 + 2.6i at 31° from c. Its upper end is set by the negative ε₁, and just beyond it ε is −13 + 14i along b."]}, "run_times": {"this_property": ["r²SCAN+rVV10 single point with independent-particle optics (9 atoms, 405 k-points, 106 bands, k·p interpolation between the k-points): 27 s on 16 vCPUs (AMD EPYC)."]}}